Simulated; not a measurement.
{"formula": "MgOsO4", "space_group": "Cmmm", "property": "Mössbauer parameters", "of": {"nucleus": "189Os"}, "method": {"name": "r²SCAN", "program": "dft", "known_error": "These runs use's own PAW data, which differ from the ground state's."}, "notes": ["The parameters are for atoms at rest. Velocities are for the γ ray of 36.2 keV. The coupling is eQVzz, for the ground level's tabulated quadrupole moment Q of +860 mb (Stone, IAEA, INDC(NDS)-0833, 2021).", "The isomer shift is against a source of ¹⁸⁹Ir, from the density at the nucleus by a straight line that is fitted to the measured shifts of 5 sites. So few sites, none of them in an alloy, make the known error itself unsure, and three of them are complex ions, which we calculated in salts of our own choice. We haven't compared this nucleus's calculated couplings with measured ones.", "Spin–orbit coupling is left out, which can move the gradients at and beside Os. In our tests it moved some heavy elements' by next to nothing, and Bi's in Bi₂Se₃ by over half."], "caution": "The crystal's structure or ground state is in some doubt; see the notes after the results.", "values": {"sites": {"Os": {"isomer_shift_mm_per_s": -1.29, "quadrupole_coupling_mm_per_s": -6.25, "Vzz_1e21_V_per_m2": -8.78, "asymmetry": 0.22, "Vzz_axis": "along c"}}}, "structure": {"cell": {"a": 6.386, "b": 6.496, "c": 3.132}, "sites": [["Mg", "2a", 0, 0, 0], ["Os", "2c", 0.5, 0, 0.5], ["O", "4h", 0.2194, 0, 0.5], ["O", "4i", 0, 0.3112, 0]], "relaxed_in": "r²SCAN", "starting_structure": "a calculated one, made by putting other elements into a structure from the Materials Project or the Crystallography Open Database and relaxing it with the learned potential PET-OMat"}, "ground_state": {"method": "r²SCAN", "program": "dft", "energy_above_hull_meV_per_atom": 5, "magnetic_order": "none"}, "notes_on_the_results": {"notes": ["By Löwdin's projections in the DFT code, Os's d orbitals hold 5.63 electrons, and dxy + dx²−y² − (dxz + dyz)/2 − dz² is −0.26, with z along the axis of Vzz. These counts move charge from anions to cations, so they compare only between sites with like neighbours, and to about 0.03 electron. A positive imbalance makes Vzz more positive, but uneven p orbitals, which aren't counted, often outweigh it.", "The remaining notes are on the crystal's structure and ground state.", "In r²SCAN, a gap as narrow as this crystal's is often half the real one, or less."]}, "run_times": {"this_property": ["r²SCAN single point with electric field gradients (6 atoms, 576 k-points): 22 s on 4 vCPUs (Intel Xeon).", "r²SCAN single point (6 atoms, 576 k-points): 8 s on 4 vCPUs (Intel Xeon).", "Together these used 2.0 vCPU-minutes."]}}